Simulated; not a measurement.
{"formula": "Cs2RbBi", "space_group": "P6_3/mmc", "property": "Bader charges", "method": {"name": "r²SCAN+rVV10, with Bader's analysis of the density", "program": "our DFT code", "known_error": "In our tests on over 100 crystals, our DFT code's and VASP's mean charges of an element differed by 0.01 e in the median, and by about 0.3 e at most, in perchlorates, where our DFT code's match a calculation with all the electrons."}, "notes": ["A Bader charge is not an oxidation state: in a salt it's usually smaller, and in an alloy it also counts how the atoms share the space.", "Our own script averages the atoms' charges, and gives any maximum of the density on a bond between two like atoms of a non-metal or metalloid to those atoms.", "The values leave out spin–orbit coupling.", "The remaining notes are on the crystal's structure and ground state.", "Without spin–orbit coupling, the gap in r²SCAN+rVV10 of a compound of Pb, Bi or Po can be far wider than the real one, as it is in PbTe and Bi₂Te₃.", "With spin–orbit coupling a gap in r²SCAN+rVV10 is usually too narrow, so it needn't be nearer the real one than the gap without."], "structure": {"cell": {"a": 6.466, "c": 11.914}, "sites": [["Cs", "4f", "1/3", "2/3", 0.5841], ["Rb", "2b", 0, 0, 0.25], ["Bi", "2c", "1/3", "2/3", 0.25]], "relaxed_in": "r²SCAN+rVV10", "starting_structure": "a calculated one, made by putting other elements into a structure from the Materials Project or the Crystallography Open Database and relaxing it with the learned potential PET-OMat"}, "values": {"mean_charges_e": {"Cs": 0.62, "Rb": 0.66, "Bi": -1.9}, "mean_basin_volumes_Å3": {"Cs": 46.9, "Rb": 35.7, "Bi": 79.0}}, "ground_state": {"method": "r²SCAN+rVV10", "program": "our DFT code", "energy_above_hull_meV_per_atom": 15, "magnetic_order": "none"}, "notes_on_the_results": {"notes": ["The basins leave out 3% of the cell, where the density is under 0.001 electrons per bohr³.", "The remaining notes are on the crystal's structure and ground state.", "Spin–orbit coupling takes the ground state's density of states at the Fermi level from 0.00 to 0.95 per eV per atom."]}, "run_times": {"this_property": ["Our DFT code, r²SCAN+rVV10 single point with Bader charges (8 atoms, 144 k-points): 42 s on 4 vCPUs (Intel Xeon)."]}}